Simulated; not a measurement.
{"material": "Pm-3m YZn(111) on Fm-3m Pt(111)", "family": "joints between two conductors", "design": {"substrate": "Pt", "film": "YZn", "fit": 1}, "method": "One abrupt interface between two stoichiometric slabs in vacuum, at 0 K, with the film strained to the substrate. Indices are on the axes of each space group's standard setting. Each crystal was relaxed beforehand in r²SCAN+rVV10 in VASP. The learned potential PET-MAD ranked its faces and endings, and with D3 chose the arrangement, and but for magnetic metals and some other magnets set the film's thinning and inner displacements and each slab's far face, which DFT holds as they are. r²SCAN+rVV10 in our DFT code (PAW, 480 eV, dipole correction) relaxed up to 6 Å on each side of the interface, and the same atoms of each slab alone, for up to three pairs of endings. The values are those of the pair with the highest work of separation less the cost of its two cuts, which is the potential's less what the bare slabs gain in DFT.", "check_against_measurements": {"summary": "The works were compared with published values for 30 pairs. The 6 pairs of solid elements, whose values rest on estimated surface energies, were 0.27 J/m² off (root mean square), but the 24 of a metal on a carbide, nitride or boride, mostly measured as liquid drops and then raised by 28% (the median by which the solid metals' calculated surface energies exceed their liquids' measured surface tensions), were 1.3 J/m² too high on average, and their differences hardly beat predicting none (1.15 against 1.26 J/m²). The work functions of 41 faces, nearly all of elements, were 0.31 eV off, and 0.11 eV too low on average. Works between other compounds, and the distance, are unchecked. About a fifth of the library was added after this comparison: most of its magnets, ordered alloys and semimetals, every crystal of over 24 atoms, and those with Pr, Nd or a noble gas.", "properties": {"work of separation": {"bar": "missed, with an error in a change of 1.18 J/m², against a bar of 0.45 and 1.44 for predicting no change", "least_change_taken_as_resolved": "1.45 J/m²"}, "contact potential": {"bar": "missed, with an error in a change of 0.41 eV, against a bar of 0.30 and 0.82 for predicting no change", "least_change_taken_as_resolved": "0.45 eV"}}}, "warnings": ["Nothing tests how far the two crystals would react in time, or whether this interface could be grown. Other faces, endings or oxygen contents can give very different values."], "caution": "Some of these results are doubtful; see the notes after them.", "substrate": {"formula": "Pt", "space_group": "Fm-3m", "lattice_lengths_A": [3.935, 3.935, 3.935], "face": "(111)", "cells_in_the_ending": 1, "outer_planes_before_relaxing": "Pt, Pt at 2.3 Å", "bare_work_function_eV": 5.85}, "film": {"formula": "YZn", "space_group": "Pm-3m", "lattice_lengths_A": [3.553, 3.553, 3.553], "face": "(111)", "cells_in_the_ending": 1, "outer_planes_before_relaxing": "Y, Zn at 1.0 Å, Y at 2.1 Å", "on_the_relaxed_bare_face": "each element's outermost atom lies at a depth of 0.0 Å for Y and 0.9 Å for Zn", "note": "The lattice lengths are the unstrained crystal's, and the bare levels the strained film's.", "bare_work_function_eV": 2.56}, "fit": "4 cells of YZn(111) on 13 of Pt(111), with [01-1] along [3-41], in 87.2 Å² and 126 atoms; the film is strained by −0.2% and −0.2% in the plane and +0.2% along its normal", "values": {"work_of_separation_J_per_m2": 4.72, "shortest_distance_across_A": 2.49, "contact_potential_eV": -3.29}, "standard_errors": {}, "definitions": {"work_of_separation_J_per_m2": "The energy to part the interface into two relaxed slabs, with the film still strained.", "shortest_distance_across_A": "The shortest distance between an atom of the substrate and one of the film.", "contact_potential_eV": "The film's work function less the substrate's, on the bare faces that join."}, "search": ["the learned potential PET-MAD, with D3's dispersion, relaxed 32 placings of 2 pairs of endings, and has a work of separation of 4.84 J/m² for this one", "YZn ends, before relaxing and in one cell of its face, in Y, Zn at 1.0 Å, Y at 2.1 Å"], "other_endings": ["in the same DFT with YZn ending in Zn, Y at 1.0 Å, Zn at 2.1 Å, which ranks 0.37 J/m² behind: contact potential −2.05 eV and work of separation 4.34 J/m², with a bare work function of 3.80 eV for YZn and Zn–Pt nearest across (its joined cell's furthest atom, of Pt, moved 1.31 Å; less sure, for a rearranged joined cell)"], "bonding": "shortest distance across 2.49 Å (Zn–Pt, the film's atom first); contacts within 1.17 times their covalent radii and 0.7 Å of both atoms' shortest: Zn–Pt 10.3 per nm² at 2.49–2.79 Å, Y–Pt 36.7 per nm² at 2.60–3.17 Å", "structure": {"cell_A": [[-2.783, 9.64, 0.0], [-6.957, -7.23, 0.0], [0.0, 0.0, 38.4]], "symbols": "Pt Pt Pt Pt Pt Pt Pt Pt Pt Pt Pt Pt Pt Pt Pt Pt Pt Pt Pt Pt Pt Pt Pt Pt Pt Pt Pt Pt Pt Pt Pt Pt Pt Pt Pt Pt Pt Pt Pt Pt Pt Pt Pt Pt Pt Pt Pt Pt Pt Pt Pt Pt Pt Pt Pt Pt Pt Pt Pt Pt Pt Pt Pt Pt Pt Pt Pt Pt Pt Pt Pt Pt Pt Pt Pt Pt Pt Pt Zn Y Zn Y Zn Y Zn Y Zn Y Zn Y Zn Y Zn Y Zn Y Zn Y Zn Y Zn Y Zn Y Zn Y Zn Y Zn Y Zn Y Zn Y Zn Y Zn Y Zn Y Zn Y Zn Y Zn Y", "substrate_atoms": 78, "positions_from_the_learned_potential_A": [[-4.17, -4.01, 7.08], [-5.56, -3.21, 9.38], [-5.57, 4.82, 11.63], [-4.16, -4.07, 13.86], [-5.59, -3.17, 16.07], [-6.54, -5.4, 19.92], [-5.56, -1.6, 7.08], [-6.96, -0.8, 9.38], [-4.17, -2.41, 11.63], [-5.57, -1.6, 13.82], [-6.9, -0.77, 16.02], [-5.36, -1.12, 18.2], [-6.96, 0.81, 7.08], [-8.35, 1.61, 9.38], [-5.57, 0.0, 11.63], [-6.94, 0.88, 13.9], [-8.32, 1.64, 16.32], [-7.95, -0.2, 18.35], [-2.78, -1.6, 7.08], [-4.17, -0.8, 9.38], [-4.17, 7.23, 11.63], [-2.74, -1.62, 13.81], [-4.05, -0.8, 16.0], [-4.17, -2.09, 20.39], [-4.17, 0.81, 7.08], [-5.56, 1.61, 9.38], [-2.78, 0.0, 11.63], [-4.2, 0.86, 13.9], [-5.55, 1.6, 16.58], [-5.93, 1.02, 19.51], [-5.56, 3.22, 7.08], [-6.96, 4.02, 9.38], [-4.17, 2.41, 11.63], [-5.58, 3.22, 14.01], [-6.96, 3.99, 16.44], [-6.84, 3.46, 19.26], [-1.39, 0.81, 7.08], [-2.78, 1.61, 9.38], [-0.0, 0.0, 11.63], [-1.39, 0.82, 13.87], [-2.82, 1.63, 16.16], [-2.58, -1.84, 18.24], [-2.78, 3.22, 7.08], [-4.17, 4.02, 9.38], [-1.39, 2.41, 11.63], [-2.81, 3.22, 13.86], [-4.19, 4.01, 16.31], [-4.26, 2.89, 18.8], [-4.17, 5.63, 7.08], [-5.56, 6.43, 9.38], [-2.78, 4.82, 11.63], [-4.14, 5.59, 13.93], [-5.6, 6.31, 16.1], [-4.74, -3.8, 18.45], [-8.35, 3.22, 7.08], [-6.96, -5.62, 9.38], [-6.96, 2.41, 11.63], [-8.36, 3.22, 13.98], [-6.93, -5.57, 16.31], [-0.51, -0.05, 18.37], [-6.96, -4.01, 7.08], [-1.39, 4.02, 9.38], [-5.57, -4.82, 11.63], [-6.97, -4.04, 13.9], [-1.41, 4.07, 16.19], [-1.57, 2.45, 18.39], [-8.35, -1.6, 7.08], [-2.78, 6.43, 9.38], [-6.96, -2.41, 11.63], [-8.35, -1.62, 13.89], [-2.8, 6.44, 16.32], [-2.54, 4.92, 18.66], [-2.78, 8.04, 7.08], [-1.39, -0.8, 9.38], [-8.35, 0.0, 11.63], [-2.72, 8.01, 13.88], [-1.36, -0.83, 16.03], [-3.21, 7.27, 19.71], [-5.59, 2.53, 31.32], [-2.81, 3.33, 30.66], [-3.51, 0.52, 29.74], [-5.59, 2.53, 28.57], [-2.81, 3.33, 27.57], [-3.5, 0.52, 26.55], [-5.56, 2.56, 25.49], [-2.89, 3.26, 24.39], [-3.46, 0.44, 23.17], [-5.36, 2.55, 21.91], [-2.67, 3.36, 20.81], [-3.1, 0.47, 19.65], [-0.72, 1.32, 31.32], [-7.68, 4.53, 30.66], [-8.38, 1.72, 29.74], [-0.72, 1.32, 28.57], [-7.68, 4.54, 27.57], [-8.37, 1.72, 26.55], [-0.74, 1.36, 25.52], [-7.65, 4.38, 24.54], [-8.41, 1.71, 23.57], [-0.68, 1.58, 22.38], [-4.74, -4.92, 21.55], [-8.39, 1.71, 20.65], [-4.2, -2.29, 31.32], [-4.2, 8.15, 30.66], [-4.9, 5.34, 29.74], [-4.2, -2.29, 28.57], [-4.2, 8.15, 27.57], [-4.9, 5.34, 26.55], [-4.2, -2.28, 25.75], [-4.15, 8.2, 24.55], [-4.94, 5.27, 23.38], [-4.32, -2.42, 22.97], [-1.84, -1.55, 21.66], [-5.08, 5.4, 19.89], [-2.11, 6.14, 31.32], [-6.29, -0.29, 30.66], [-6.98, -3.1, 29.74], [-2.11, 6.14, 28.57], [-6.29, -0.28, 27.57], [-6.98, -3.1, 26.55], [-2.08, 6.09, 25.39], [-6.31, -0.11, 24.48], [-7.17, -2.9, 23.54], [-2.33, 6.08, 22.23], [-5.81, -0.36, 21.59], [-6.98, -2.64, 19.85]], "relaxed_positions_A": [[-4.17, -4.01, 7.08], [-5.56, -3.21, 9.38], [-5.57, 4.82, 11.63], [-4.19, -4.06, 13.86], [-5.61, -3.13, 16.06], [-6.5, -5.38, 19.78], [-5.56, -1.6, 7.08], [-6.96, -0.8, 9.38], [-4.17, -2.41, 11.63], [-5.56, -1.59, 13.8], [-6.93, -0.73, 15.97], [-5.4, -1.12, 18.13], [-6.96, 0.81, 7.08], [-8.35, 1.61, 9.38], [-5.57, 0.0, 11.63], [-6.94, 0.92, 13.9], [-8.35, 1.65, 16.28], [-7.94, -0.22, 18.32], [-2.78, -1.6, 7.08], [-4.17, -0.8, 9.38], [-4.17, 7.23, 11.63], [-2.75, -1.64, 13.81], [-4.05, -0.75, 15.97], [-4.19, -2.03, 20.34], [-4.17, 0.81, 7.08], [-5.56, 1.61, 9.38], [-2.78, 0.0, 11.63], [-4.22, 0.88, 13.88], [-5.61, 1.63, 16.65], [-5.94, 1.05, 19.43], [-5.56, 3.22, 7.08], [-6.96, 4.02, 9.38], [-4.17, 2.41, 11.63], [-5.6, 3.24, 14.02], [-7.01, 4.0, 16.44], [-6.82, 3.48, 19.27], [-1.39, 0.81, 7.08], [-2.78, 1.61, 9.38], [0.0, 0.0, 11.63], [-1.42, 0.84, 13.86], [-2.87, 1.66, 16.16], [-2.65, -1.82, 18.19], [-2.78, 3.22, 7.08], [-4.17, 4.02, 9.38], [-1.39, 2.41, 11.63], [-2.82, 3.24, 13.87], [-4.23, 4.04, 16.3], [-4.28, 2.93, 18.78], [-4.17, 5.63, 7.08], [-5.56, 6.43, 9.38], [-2.78, 4.82, 11.63], [-4.15, 5.6, 13.91], [-5.62, 6.31, 16.08], [-4.73, -3.78, 18.43], [-8.35, 3.22, 7.08], [-6.96, -5.62, 9.38], [-6.96, 2.41, 11.63], [-8.37, 3.25, 13.97], [-6.97, -5.56, 16.24], [-0.58, 0.0, 18.33], [-6.96, -4.01, 7.08], [-1.39, 4.02, 9.38], [-5.57, -4.82, 11.63], [-6.99, -4.01, 13.9], [-1.44, 4.08, 16.17], [-1.58, 2.5, 18.36], [-8.35, -1.6, 7.08], [-2.78, 6.43, 9.38], [-6.96, -2.41, 11.63], [-8.36, -1.59, 13.87], [-2.81, 6.44, 16.28], [-2.56, 4.96, 18.65], [-2.78, 8.04, 7.08], [-1.39, -0.8, 9.38], [-8.35, 0.0, 11.63], [-2.72, 8.03, 13.87], [-1.37, -0.82, 16.0], [-3.23, 7.33, 19.54], [-5.59, 2.56, 31.28], [-2.81, 3.36, 30.63], [-3.51, 0.55, 29.71], [-5.59, 2.56, 28.53], [-2.81, 3.37, 27.54], [-3.51, 0.55, 26.52], [-5.57, 2.58, 25.45], [-2.89, 3.28, 24.34], [-3.48, 0.48, 23.15], [-5.37, 2.6, 21.9], [-2.69, 3.39, 20.76], [-3.12, 0.51, 19.61], [-0.72, 1.36, 31.28], [-7.68, 4.57, 30.63], [-8.38, 1.76, 29.71], [-0.72, 1.36, 28.53], [-7.68, 4.57, 27.54], [-8.38, 1.76, 26.52], [-0.74, 1.39, 25.46], [-7.66, 4.41, 24.51], [-8.4, 1.76, 23.53], [-0.67, 1.6, 22.29], [-4.76, -4.89, 21.5], [-8.39, 1.71, 20.61], [-4.2, -2.26, 31.28], [-4.2, 8.18, 30.63], [-4.9, 5.37, 29.71], [-4.2, -2.26, 28.53], [-4.2, 8.19, 27.54], [-4.9, 5.37, 26.52], [-4.22, -2.24, 25.71], [-4.13, 8.23, 24.51], [-4.89, 5.32, 23.38], [-4.3, -2.4, 22.92], [-1.82, -1.53, 21.59], [-5.09, 5.45, 19.91], [-2.12, 6.18, 31.28], [-6.29, -0.25, 30.63], [-6.99, -3.06, 29.71], [-2.11, 6.18, 28.53], [-6.29, -0.25, 27.54], [-6.99, -3.06, 26.52], [-2.1, 6.1, 25.34], [-6.32, -0.1, 24.45], [-7.14, -2.92, 23.54], [-2.3, 6.09, 22.2], [-5.77, -0.3, 21.55], [-6.99, -2.6, 19.87]], "largest_force_eV_per_A": 0.041}, "notes_on_the_results": {"warnings": ["The joined cell has rearranged, moving an atom of Pt in Pt by 2.2 Å, and another search could end elsewhere.", "The crystals have begun to react or mix, and the values include that. These atoms have lost at least half of their shortest bonds to their own crystal, and are bonded to the other: 1 Pt of Pt (from Pt to Y)."]}, "run_times": ["structure search with the learned potential PET-MAD and D3 (126 atoms): 238 s on 16 vCPUs (AMD EPYC).", "r²SCAN+rVV10 relaxation of a slab in our DFT code, 5 runs (48 to 126 atoms): 30 to 497 s each on 16 vCPUs (AMD EPYC, Intel Xeon).", "r²SCAN+rVV10 single point of a slab in our DFT code, 5 runs (48 to 126 atoms): 34 to 1,027 s each on 16 vCPUs (AMD EPYC, Intel Xeon)."]}